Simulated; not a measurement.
{"material": "Pd₂B on H-terminated diamond(001)", "family": "contacts to diamond", "design": {"semiconductor": "diamond", "face": "(001)", "contact": "Pd2B", "termination": "H"}, "name": "Pd₂B on H-terminated diamond(001)", "semiconductor": "diamond", "semiconductor_face": "(001)", "contact": "Pd2B", "contact_structure": "relaxed from COD 1511294", "contact_space_group": "Pnnm", "spin": "none, so any magnetic order is left out", "terminating_element": "H", "segregated_element": null, "method": "Periodic cells of alternating semiconductor and contact, each with two interfaces and its own orientation of the contact, which takes the strain. The learned potential PET-MAD chose each cell's endings and arrangement. Our DFT code then relaxed all but the semiconductor's middle in r²SCAN (PAW, 480 eV). A barrier joins r²SCAN's Fermi level to the bulk's HSE06 band edges through the electrostatic potential in that middle, with spin–orbit coupling in the valence edge. It and the interface energy are means of the cell's two interfaces. The interface energy is against the bulk semiconductor and the strained contact, whose strain energy is the learned potential's, at the chemical potentials given, which are in the middle of any range that is left free, and against the pure element for any added atoms. That with no reservoir has each cell at the potentials that favour it least, of those that the two crystals allow. A relaxation has settled once its forces are under 0.12 eV/Å and the next step promises under 0.03 eV, or once they are under 0.35 eV/Å and two steps have gained under 0.03 eV.", "check_against_measurements": {"summary": "This method failed its comparison with measurements on such contacts. Against published hole barriers of 38 contacts on bare or terminated diamond, it was 0.62 eV off (root mean square), and 0.31 eV too high on average. The difference between two contacts or terminations was 0.66 eV off, which ties with the 0.67 eV of predicting none. Compounds and interface energies are unchecked. That comparison came before terminated faces were made to keep their order, and a rerun of most of those cases was no better. The calculated gap is 5.30 eV, against a measured 5.47 (as quoted by Baumann and Nemanich, Journal of Applied Physics 83, 2072, 1998). So these values are this method's, and aren't known to be a real contact's.", "properties": {}}, "notes": ["every interface is clean and at 0 K; the search lets the outer 3 to 4 Å of each crystal mix, which for a reactive metal can take up most or all of the contact, as that may be only 11 Å thick", "the search is short and can miss the lowest arrangement, and the barriers have no image lowering or band bending", "the k-mesh is shifted to leave out the zone's centre, so states at a band's very edge aren't sampled; a negative barrier means that the Fermi level lies in the band, and its size is rough", "VASP supplied the band edges' small steps from the k-mesh to the true extrema, and the spin–orbit shift", "each face has one terminating atom for each of its outer atoms, and the search favoured arrangements that keep that layer on it under the contact"], "caution": "Some of these results are doubtful; see the notes after them.", "electron_barrier_eV": 4.66, "hole_barrier_eV": 0.64, "hse06_band_gap_eV": 5.3, "interface_energy_J_per_m2": 1.46, "interface_energy_with_no_reservoir_J_per_m2": 1.68, "values_are": "means over the cells", "cells_without_a_result": 0, "barrier_standard_error_eV": 0.08, "barrier_standard_error_is": "from the 0.14 eV by which such a contact's cells usually scatter", "chemical_potentials_against_the_elements_eV": {"C": 0.0, "Pd": -0.21, "B": -0.43}, "cells": [{"contact_face": "(001)", "contact_strains_percent": [6.9, -1.9], "area_angstrom2": 25.4, "formula": "C80H8B7Pd18", "electron_barrier_eV": 4.69, "hole_barrier_eV": 0.61, "interface_energy_J_per_m2": 1.4, "k_mesh": [6, 6, 1], "largest_force_eV_per_angstrom": 0.324, "relaxation_settled": true, "thickest_mixed_layer_angstrom": 0.0, "contact_atoms": 25, "contact_atoms_over_3.6_angstrom_from_the_semiconductors": 21, "structure_from_the_learned_potential": {"lattice_angstrom": [[5.035, 0.0, 0.0], [0.0, 5.035, 0.0], [-1.216, 2.504, 34.67]], "species": ["Pd", "Pd", "B", "B", "Pd", "Pd", "Pd", "Pd", "H", "H", "H", "H", "C", "C", "C", "C", "C", "C", "C", "C", "C", "C", "C", "C", "C", "C", "C", "C", "C", "C", "C", "C", "C", "C", "C", "C", "C", "C", "C", "C", "C", "C", "C", "C", "C", "C", "C", "C", "C", "C", "C", "C", "C", "C", "C", "C", "C", "C", "C", "C", "C", "C", "C", "C", "C", "C", "C", "C", "C", "C", "C", "C", "C", "C", "C", "C", "C", "C", "C", "C", "C", "C", "C", "C", "C", "C", "C", "C", "C", "C", "C", "C", "H", "H", "H", "H", "Pd", "Pd", "Pd", "Pd", "B", "B", "Pd", "Pd", "B", "Pd", "Pd", "B", "Pd", "Pd", "B", "Pd", "Pd"], "cartesian_positions_angstrom": [[3.728, 4.3, -14.766], [1.215, 0.747, -14.768], [4.986, 2.523, -14.638], [2.47, 5.041, -13.167], [1.232, 3.276, -13.198], [3.709, 1.775, -13.194], [3.837, 4.239, -11.976], [1.106, 0.813, -11.979], [1.253, 1.252, -9.837], [3.785, 3.778, -9.83], [3.8, 1.267, -9.834], [1.252, 3.775, -9.829], [4.229, 1.266, -8.825], [0.807, 1.251, -8.82], [0.821, 3.773, -8.821], [4.239, 3.784, -8.815], [3.875, 2.522, -8.015], [1.17, 5.038, -8.01], [1.168, 2.512, -8.017], [3.88, 5.038, -8.009], [2.524, 5.037, -7.203], [2.52, 2.517, -7.209], [5.041, 2.523, -7.026], [0.008, 5.038, -7.018], [2.514, 3.775, -6.283], [2.528, 1.26, -6.277], [5.043, 1.265, -6.171], [5.037, 3.779, -6.173], [1.272, 3.775, -5.332], [1.281, 1.256, -5.338], [3.762, 3.777, -5.338], [3.772, 1.261, -5.333], [1.273, 5.035, -4.446], [3.764, 5.037, -4.448], [1.272, 2.511, -4.45], [3.762, 2.52, -4.449], [2.518, 2.518, -3.561], [2.518, 0.0, -3.561], [0.0, 2.518, -3.561], [0.0, 0.0, -3.561], [2.518, 3.777, -2.67], [2.518, 1.259, -2.67], [0.0, 3.777, -2.67], [0.0, 1.259, -2.67], [3.777, 1.259, -1.78], [3.777, 3.777, -1.78], [1.259, 1.259, -1.78], [1.259, 3.777, -1.78], [3.777, 2.518, -0.89], [3.777, 5.036, -0.89], [1.259, 2.518, -0.89], [1.259, 5.036, -0.89], [0.0, 0.0, 0.0], [0.0, 2.518, 0.0], [2.518, 0.0, 0.0], [2.518, 2.518, 0.0], [0.0, 1.259, 0.89], [0.0, 3.777, 0.89], [2.518, 1.259, 0.89], [2.518, 3.777, 0.89], [1.259, 3.777, 1.78], [1.259, 1.259, 1.78], [3.777, 3.777, 1.78], [3.777, 1.259, 1.78], [1.259, 0.0, 2.67], [1.259, 2.518, 2.67], [3.777, 0.0, 2.67], [3.777, 2.518, 2.67], [2.518, 2.518, 3.561], [2.518, 0.0, 3.561], [5.036, 2.518, 3.561], [5.036, 0.0, 3.561], [0.006, 1.257, 4.449], [2.503, 3.779, 4.45], [2.505, 1.26, 4.453], [0.009, 3.774, 4.453], [3.773, 3.773, 5.291], [3.776, 1.256, 5.295], [1.252, 1.256, 5.391], [1.257, 3.771, 5.395], [3.777, 2.516, 6.145], [3.774, -0.005, 6.139], [1.258, 2.513, 6.323], [1.257, -0.002, 6.318], [2.61, 2.513, 7.135], [4.942, 2.514, 7.134], [4.94, 0.0, 7.126], [2.609, -0.008, 7.131], [2.972, 3.769, 7.94], [2.969, 1.252, 7.936], [4.585, 3.778, 7.933], [4.582, 1.257, 7.94], [2.536, 3.771, 8.945], [5.031, 3.768, 8.951], [5.004, 1.257, 8.951], [2.518, 1.255, 8.952], [4.921, 3.312, 11.081], [2.619, 1.696, 11.081], [2.491, 4.27, 12.3], [5.052, 0.738, 12.303], [1.252, 2.504, 12.269], [3.768, 5.025, 13.741], [5.034, 3.249, 13.869], [2.514, 1.766, 13.87], [1.253, 2.503, 15.365], [2.536, 4.292, 15.353], [5.009, 0.719, 15.353], [3.771, 5.026, 16.887], [2.508, 1.774, 16.887], [5.042, 3.241, 16.887], [1.253, 2.505, 18.407], [2.537, 4.294, 18.422], [5.008, 0.721, 18.422]]}, "structure_relaxed_in_r2scan": {"lattice_angstrom": [[5.035, 0.0, 0.0], [0.0, 5.035, 0.0], [-1.22, 2.501, 34.7]], "species": ["Pd", "Pd", "B", "B", "Pd", "Pd", "Pd", "Pd", "H", "H", "H", "H", "C", "C", "C", "C", "C", "C", "C", "C", "C", "C", "C", "C", "C", "C", "C", "C", "C", "C", "C", "C", "C", "C", "C", "C", "C", "C", "C", "C", "C", "C", "C", "C", "C", "C", "C", "C", "C", "C", "C", "C", "C", "C", "C", "C", "C", "C", "C", "C", "C", "C", "C", "C", "C", "C", "C", "C", "C", "C", "C", "C", "C", "C", "C", "C", "C", "C", "C", "C", "C", "C", "C", "C", "C", "C", "C", "C", "C", "C", "C", "C", "H", "H", "H", "H", "Pd", "Pd", "Pd", "Pd", "B", "B", "Pd", "Pd", "B", "Pd", "Pd", "B", "Pd", "Pd", "B", "Pd", "Pd"], "cartesian_positions_angstrom": [[3.704, 4.267, -14.77], [1.245, 0.782, -14.77], [4.993, 2.525, -14.682], [2.476, 5.043, -13.193], [1.224, 3.289, -13.227], [3.727, 1.763, -13.227], [3.829, 4.246, -11.971], [1.124, 0.806, -11.972], [1.25, 1.263, -9.848], [3.787, 3.78, -9.842], [3.804, 1.263, -9.852], [1.234, 3.779, -9.848], [4.223, 1.264, -8.839], [0.808, 1.262, -8.831], [0.814, 3.778, -8.835], [4.228, 3.783, -8.825], [3.867, 2.521, -8.027], [1.166, 5.038, -8.027], [1.167, 2.518, -8.024], [3.865, 5.045, -8.025], [2.515, 5.037, -7.218], [2.518, 2.522, -7.219], [5.032, 2.52, -7.03], [-0.002, 5.037, -7.031], [2.52, 3.779, -6.285], [2.517, 1.262, -6.289], [5.036, 1.26, -6.182], [5.041, 3.778, -6.179], [1.275, 3.778, -5.337], [1.272, 1.26, -5.339], [3.768, 3.784, -5.34], [3.762, 1.266, -5.342], [1.273, 5.038, -4.45], [3.762, 5.044, -4.451], [1.274, 2.518, -4.449], [3.762, 2.524, -4.451], [2.518, 2.518, -3.561], [2.518, 0.0, -3.561], [0.0, 2.518, -3.561], [0.0, 0.0, -3.561], [2.518, 3.777, -2.67], [2.518, 1.259, -2.67], [0.0, 3.777, -2.67], [0.0, 1.259, -2.67], [3.777, 1.259, -1.78], [3.777, 3.777, -1.78], [1.259, 1.259, -1.78], [1.259, 3.777, -1.78], [3.777, 2.518, -0.89], [3.777, 5.036, -0.89], [1.259, 2.518, -0.89], [1.259, 5.036, -0.89], [0.0, 0.0, 0.0], [0.0, 2.518, 0.0], [2.518, 0.0, 0.0], [2.518, 2.518, 0.0], [0.0, 1.259, 0.89], [0.0, 3.777, 0.89], [2.518, 1.259, 0.89], [2.518, 3.777, 0.89], [1.259, 3.777, 1.78], [1.259, 1.259, 1.78], [3.777, 3.777, 1.78], [3.777, 1.259, 1.78], [1.259, 0.0, 2.67], [1.259, 2.518, 2.67], [3.777, 0.0, 2.67], [3.777, 2.518, 2.67], [2.518, 2.518, 3.561], [2.518, 0.0, 3.561], [5.036, 2.518, 3.561], [5.036, 0.0, 3.561], [0.011, 1.259, 4.449], [2.501, 3.778, 4.449], [2.507, 1.258, 4.447], [0.005, 3.775, 4.446], [3.772, 3.777, 5.29], [3.776, 1.258, 5.29], [1.26, 1.26, 5.393], [1.251, 3.781, 5.393], [3.783, 2.517, 6.139], [3.775, -0.001, 6.143], [1.258, 2.52, 6.317], [1.259, 0.002, 6.32], [2.608, 2.519, 7.123], [4.95, 2.518, 7.131], [4.948, 0.006, 7.13], [2.604, -0.001, 7.131], [2.957, 3.775, 7.939], [2.973, 1.261, 7.924], [4.579, 3.779, 7.923], [4.594, 1.262, 7.943], [2.534, 3.776, 8.951], [5.023, 3.781, 8.939], [5.015, 1.265, 8.956], [2.529, 1.254, 8.94], [4.937, 3.305, 11.056], [2.607, 1.709, 11.056], [2.505, 4.262, 12.31], [5.039, 0.752, 12.31], [1.254, 2.507, 12.277], [3.772, 5.024, 13.763], [5.059, 3.281, 13.853], [2.486, 1.733, 13.852], [1.255, 2.507, 15.374], [2.558, 4.256, 15.353], [4.987, 0.759, 15.353], [3.773, 5.025, 16.89], [2.485, 1.745, 16.89], [5.06, 3.269, 16.89], [1.255, 2.508, 18.406], [2.56, 4.255, 18.427], [4.986, 0.76, 18.426]]}}, {"contact_face": "(100)", "contact_strains_percent": [6.7, -1.9], "area_angstrom2": 50.7, "formula": "C168H16B18Pd42", "electron_barrier_eV": 4.57, "hole_barrier_eV": 0.72, "interface_energy_J_per_m2": 1.47, "k_mesh": [6, 4, 1], "largest_force_eV_per_angstrom": 0.288, "relaxation_settled": true, "thickest_mixed_layer_angstrom": 0.0, "contact_atoms": 60, "contact_atoms_over_3.6_angstrom_from_the_semiconductors": 48, "structure_from_the_learned_potential": {"lattice_angstrom": [[5.035, 0.0, 0.0], [0.0, 10.071, 0.0], [0.031, 1.579, 37.879]], "species": ["Pd", "Pd", "Pd", "Pd", "Pd", "Pd", "B", "B", "B", "Pd", "Pd", "Pd", "Pd", "Pd", "Pd", "H", "H", "H", "H", "H", "H", "H", "H", "C", "C", "C", "C", "C", "C", "C", "C", "C", "C", "C", "C", "C", "C", "C", "C", "C", "C", "C", "C", "C", "C", "C", "C", "C", "C", "C", "C", "C", "C", "C", "C", "C", "C", "C", "C", "C", "C", "C", "C", "C", "C", "C", "C", "C", "C", "C", "C", "C", "C", "C", "C", "C", "C", "C", "C", "C", "C", "C", "C", "C", "C", "C", "C", "C", "C", "C", "C", "C", "C", "C", "C", "C", "C", "C", "C", "C", "C", "C", "C", "C", "C", "C", "C", "C", "C", "C", "C", "C", "C", "C", "C", "C", "C", "C", "C", "C", "C", "C", "C", "C", "C", "C", "C", "C", "C", "C", "C", "C", "C", "C", "C", "C", "C", "C", "C", "C", "C", "C", "C", "C", "C", "C", "C", "C", "C", "C", "C", "C", "C", "C", "C", "C", "C", "C", "C", "C", "C", "C", "C", "C", "C", "C", "C", "C", "C", "C", "C", "C", "C", "C", "C", "C", "C", "C", "C", "C", "C", "C", "C", "C", "C", "C", "C", "C", "C", "C", "C", "H", "H", "H", "H", "H", "H", "H", "H", "Pd", "Pd", "Pd", "Pd", "Pd", "Pd", "B", "B", "B", "Pd", "Pd", "Pd", "Pd", "Pd", "Pd", "B", "B", "B", "Pd", "Pd", "Pd", "Pd", "Pd", "Pd", "B", "B", "B", "Pd", "Pd", "Pd", "Pd", "Pd", "Pd", "B", "B", "B", "Pd", "Pd", "Pd", "Pd", "Pd", "Pd", "B", "B", "B"], "cartesian_positions_angstrom": [[4.419, 10.087, -14.404], [4.43, 3.374, -14.402], [4.429, 6.73, -14.402], [1.937, 5.048, -14.338], [1.914, 8.402, -14.3], [1.914, 1.691, -14.299], [2.726, 6.728, -13.104], [2.726, 3.37, -13.104], [2.736, 10.084, -13.081], [3.65, 8.402, -12.185], [3.651, 1.699, -12.186], [3.627, 5.051, -12.183], [1.016, 10.084, -12.109], [1.02, 3.431, -12.108], [1.02, 6.672, -12.108], [1.237, 8.806, -9.841], [1.245, 6.28, -9.839], [1.232, 1.264, -9.841], [1.25, 3.781, -9.846], [3.811, 1.26, -9.852], [3.795, 8.801, -9.836], [3.793, 6.287, -9.825], [3.797, 3.784, -9.828], [0.81, 1.264, -8.826], [0.813, 8.81, -8.827], [4.233, 6.289, -8.818], [0.814, 3.779, -8.828], [4.238, 1.259, -8.833], [4.233, 8.807, -8.821], [4.236, 3.776, -8.821], [0.809, 6.289, -8.82], [1.17, 7.551, -8.015], [1.164, 0.003, -8.019], [1.172, 5.033, -8.018], [3.872, 7.547, -8.015], [3.874, 2.515, -8.02], [3.873, 0.002, -8.026], [1.169, 2.521, -8.021], [3.876, 5.029, -8.016], [2.521, 7.552, -7.203], [2.523, 5.034, -7.206], [2.519, 2.513, -7.205], [2.523, -0.002, -7.207], [0.002, 2.516, -7.024], [5.04, 7.554, -7.025], [5.035, 0.004, -7.028], [0.005, 5.038, -7.027], [2.518, 3.771, -6.28], [2.52, 6.296, -6.279], [2.519, 8.813, -6.281], [2.516, 1.255, -6.28], [5.035, 1.259, -6.178], [5.034, 8.818, -6.179], [5.042, 3.775, -6.174], [0.004, 6.294, -6.174], [3.764, 3.779, -5.338], [3.764, 6.3, -5.337], [1.277, 8.814, -5.338], [1.277, 6.3, -5.335], [1.27, 1.256, -5.338], [1.277, 3.774, -5.337], [3.762, 8.816, -5.341], [3.764, 1.26, -5.338], [1.277, 5.035, -4.452], [3.761, 5.039, -4.451], [3.767, 2.519, -4.444], [1.271, 7.557, -4.445], [3.763, 7.56, -4.448], [1.269, 0.001, -4.443], [1.272, 2.517, -4.45], [3.762, 10.071, -4.444], [2.518, 7.553, -3.561], [2.518, 0.0, -3.561], [2.518, 2.518, -3.561], [2.518, 5.036, -3.561], [0.0, 7.553, -3.561], [0.0, 0.0, -3.561], [0.0, 2.518, -3.561], [5.036, 5.036, -3.561], [2.518, 8.812, -2.67], [2.518, 1.259, -2.67], [2.518, 3.777, -2.67], [2.518, 6.294, -2.67], [0.0, 8.812, -2.67], [0.0, 1.259, -2.67], [5.036, 3.777, -2.67], [5.036, 6.294, -2.67], [3.777, 6.294, -1.78], [3.777, 8.812, -1.78], [3.777, 1.259, -1.78], [3.777, 3.777, -1.78], [1.259, 6.294, -1.78], [1.259, 8.812, -1.78], [1.259, 1.259, -1.78], [1.259, 3.777, -1.78], [3.777, 7.553, -0.89], [3.777, 10.071, -0.89], [3.777, 2.518, -0.89], [3.777, 5.036, -0.89], [1.259, 7.553, -0.89], [1.259, 10.071, -0.89], [1.259, 2.518, -0.89], [1.259, 5.036, -0.89], [0.0, 5.036, 0.0], [0.0, 7.553, 0.0], [0.0, 0.0, 0.0], [0.0, 2.518, 0.0], [2.518, 5.036, 0.0], [2.518, 7.553, 0.0], [2.518, 0.0, 0.0], [2.518, 2.518, 0.0], [0.0, 6.294, 0.89], [0.0, 8.812, 0.89], [0.0, 1.259, 0.89], [5.036, 3.777, 0.89], [2.518, 6.294, 0.89], [2.518, 8.812, 0.89], [2.518, 1.259, 0.89], [2.518, 3.777, 0.89], [1.259, 3.777, 1.78], [1.259, 6.294, 1.78], [1.259, 8.812, 1.78], [1.259, 1.259, 1.78], [3.777, 3.777, 1.78], [3.777, 6.294, 1.78], [3.777, 8.812, 1.78], [3.777, 1.259, 1.78], [1.259, 5.036, 2.67], [1.259, 7.553, 2.67], [1.259, 0.0, 2.67], [1.259, 2.518, 2.67], [3.777, 5.036, 2.67], [3.777, 7.553, 2.67], [3.777, 0.0, 2.67], [3.777, 2.518, 2.67], [2.518, 2.518, 3.561], [2.518, 5.036, 3.561], [2.518, 7.553, 3.561], [2.518, 0.0, 3.561], [5.036, 2.518, 3.561], [5.036, 5.036, 3.561], [5.036, 7.553, 3.561], [0.0, 0.0, 3.561], [2.517, 3.763, 4.449], [5.033, 6.308, 4.45], [-0.002, 1.273, 4.45], [2.516, 1.274, 4.449], [5.038, 3.766, 4.45], [-0.0, 8.796, 4.449], [2.52, 8.794, 4.45], [2.517, 6.308, 4.45], [1.26, 3.76, 5.336], [3.777, 3.758, 5.337], [1.257, 1.276, 5.339], [3.774, 1.271, 5.339], [1.258, 6.309, 5.336], [3.775, 6.309, 5.338], [3.777, 8.804, 5.342], [1.259, 8.798, 5.339], [3.777, 5.034, 6.176], [1.257, 5.034, 6.171], [1.259, 10.072, 6.176], [3.771, 10.074, 6.179], [1.256, 2.521, 6.283], [3.768, 2.515, 6.282], [3.776, 7.554, 6.282], [1.256, 7.553, 6.282], [2.514, 5.03, 7.021], [-0.003, 10.071, 7.02], [2.514, 10.077, 7.028], [5.037, 5.037, 7.026], [5.029, 2.518, 7.206], [2.513, 2.517, 7.213], [2.515, 7.558, 7.209], [5.034, 7.548, 7.211], [-0.008, 1.161, 8.014], [2.51, 1.166, 8.023], [2.518, 6.197, 8.009], [2.525, 3.873, 8.021], [2.512, 8.914, 8.016], [0.005, 3.873, 8.016], [-0.002, 6.198, 8.021], [5.03, 8.907, 8.015], [3.77, 0.805, 8.826], [1.251, 0.802, 8.824], [3.774, 5.837, 8.817], [1.261, 5.841, 8.818], [3.785, 4.231, 8.82], [1.252, 9.262, 8.819], [3.771, 9.262, 8.823], [1.264, 4.231, 8.819], [3.77, 1.232, 9.838], [1.26, 6.281, 9.824], [1.265, 3.792, 9.825], [3.776, 8.829, 9.834], [1.25, 8.817, 9.832], [1.259, 1.25, 9.836], [3.783, 6.271, 9.838], [3.779, 3.791, 9.838], [3.556, 6.67, 12.07], [3.557, 3.277, 12.068], [3.548, 9.966, 12.106], [1.139, 8.317, 12.139], [1.155, 1.6, 12.148], [1.169, 4.964, 12.164], [0.242, 3.283, 13.052], [0.24, 9.996, 13.069], [0.237, 6.639, 13.061], [4.464, 1.609, 14.272], [4.463, 4.96, 14.271], [4.477, 8.31, 14.29], [1.94, 6.641, 14.37], [1.937, 3.276, 14.37], [1.926, 9.992, 14.383], [2.763, 8.317, 15.461], [2.758, 1.603, 15.457], [2.758, 4.96, 15.454], [3.535, 6.636, 16.592], [3.54, 9.999, 16.588], [3.535, 3.283, 16.588], [1.025, 8.316, 16.659], [1.018, 1.603, 16.652], [1.018, 4.959, 16.649], [0.236, 6.636, 17.768], [0.239, 9.995, 17.769], [0.237, 3.28, 17.766], [4.487, 8.315, 18.888], [4.49, 1.6, 18.892], [4.489, 4.954, 18.888], [1.968, 6.63, 18.96], [1.974, 9.99, 18.958], [1.972, 3.273, 18.958], [2.755, 8.312, 20.08], [2.756, 1.598, 20.083], [2.756, 4.954, 20.08], [3.547, 6.634, 21.187], [3.534, 9.991, 21.201], [3.534, 3.277, 21.2], [1.019, 8.316, 21.256], [1.019, 1.598, 21.262], [1.02, 4.951, 21.257], [0.247, 6.634, 22.388], [0.241, 9.991, 22.392], [0.241, 3.276, 22.392]]}, "structure_relaxed_in_r2scan": {"lattice_angstrom": [[5.035, 0.0, 0.0], [0.0, 10.071, 0.0], [0.017, 1.586, 37.889]], "species": ["Pd", "Pd", "Pd", "Pd", "Pd", "Pd", "B", "B", "B", "Pd", "Pd", "Pd", "Pd", "Pd", "Pd", "H", "H", "H", "H", "H", "H", "H", "H", "C", "C", "C", "C", "C", "C", "C", "C", "C", "C", "C", "C", "C", "C", "C", "C", "C", "C", "C", "C", "C", "C", "C", "C", "C", "C", "C", "C", "C", "C", "C", "C", "C", "C", "C", "C", "C", "C", "C", "C", "C", "C", "C", "C", "C", "C", "C", "C", "C", "C", "C", "C", "C", "C", "C", "C", "C", "C", "C", "C", "C", "C", "C", "C", "C", "C", "C", "C", "C", "C", "C", "C", "C", "C", "C", "C", "C", "C", "C", "C", "C", "C", "C", "C", "C", "C", "C", "C", "C", "C", "C", "C", "C", "C", "C", "C", "C", "C", "C", "C", "C", "C", "C", "C", "C", "C", "C", "C", "C", "C", "C", "C", "C", "C", "C", "C", "C", "C", "C", "C", "C", "C", "C", "C", "C", "C", "C", "C", "C", "C", "C", "C", "C", "C", "C", "C", "C", "C", "C", "C", "C", "C", "C", "C", "C", "C", "C", "C", "C", "C", "C", "C", "C", "C", "C", "C", "C", "C", "C", "C", "C", "C", "C", "C", "C", "C", "C", "C", "H", "H", "H", "H", "H", "H", "H", "H", "Pd", "Pd", "Pd", "Pd", "Pd", "Pd", "B", "B", "B", "Pd", "Pd", "Pd", "Pd", "Pd", "Pd", "B", "B", "B", "Pd", "Pd", "Pd", "Pd", "Pd", "Pd", "B", "B", "B", "Pd", "Pd", "Pd", "Pd", "Pd", "Pd", "B", "B", "B", "Pd", "Pd", "Pd", "Pd", "Pd", "Pd", "B", "B", "B"], "cartesian_positions_angstrom": [[4.441, 10.086, -14.371], [4.451, 3.374, -14.371], [4.451, 6.727, -14.371], [1.98, 5.05, -14.347], [1.962, 8.406, -14.312], [1.961, 1.694, -14.309], [2.742, 6.73, -13.102], [2.743, 3.37, -13.1], [2.758, 10.086, -13.07], [3.648, 8.396, -12.153], [3.65, 1.704, -12.154], [3.614, 5.051, -12.146], [1.026, 10.083, -12.123], [1.03, 3.441, -12.115], [1.03, 6.662, -12.114], [1.224, 8.805, -9.842], [1.23, 6.287, -9.843], [1.222, 1.256, -9.841], [1.23, 3.78, -9.845], [3.799, 1.259, -9.853], [3.794, 8.815, -9.846], [3.796, 6.295, -9.841], [3.799, 3.775, -9.842], [0.805, 1.258, -8.823], [0.807, 8.804, -8.825], [4.221, 6.295, -8.826], [0.805, 3.779, -8.824], [4.225, 1.259, -8.832], [4.225, 8.815, -8.827], [4.225, 3.775, -8.827], [0.805, 6.287, -8.823], [1.172, 7.545, -8.02], [1.168, -0.005, -8.022], [1.173, 5.033, -8.018], [3.865, 7.555, -8.023], [3.866, 2.515, -8.024], [3.864, 0.002, -8.025], [1.169, 2.519, -8.022], [3.869, 5.034, -8.023], [2.52, 7.551, -7.212], [2.522, 5.035, -7.211], [2.518, 2.518, -7.21], [2.517, -0.002, -7.211], [-0.002, 2.516, -7.028], [5.035, 7.549, -7.031], [5.034, -0.001, -7.03], [0.001, 5.033, -7.028], [2.518, 3.777, -6.284], [2.52, 6.294, -6.283], [2.518, 8.808, -6.288], [2.518, 1.258, -6.286], [5.035, 1.257, -6.178], [5.036, 8.81, -6.18], [5.037, 3.774, -6.175], [0.006, 6.291, -6.176], [3.763, 3.775, -5.338], [3.766, 6.289, -5.337], [1.274, 8.812, -5.338], [1.277, 6.295, -5.335], [1.272, 1.26, -5.34], [1.275, 3.778, -5.338], [3.761, 8.806, -5.34], [3.764, 1.257, -5.339], [1.273, 5.036, -4.449], [3.762, 5.032, -4.448], [3.764, 2.517, -4.45], [1.272, 7.554, -4.448], [3.763, 7.548, -4.45], [1.272, 0.002, -4.451], [1.271, 2.519, -4.452], [3.763, 10.066, -4.452], [2.518, 7.553, -3.561], [2.518, 0.0, -3.561], [2.518, 2.518, -3.561], [2.518, 5.036, -3.561], [0.0, 7.553, -3.561], [0.0, 0.0, -3.561], [0.0, 2.518, -3.561], [5.036, 5.036, -3.561], [2.518, 8.812, -2.67], [2.518, 1.259, -2.67], [2.518, 3.777, -2.67], [2.518, 6.294, -2.67], [0.0, 8.812, -2.67], [0.0, 1.259, -2.67], [5.036, 3.777, -2.67], [5.036, 6.294, -2.67], [3.777, 6.294, -1.78], [3.777, 8.812, -1.78], [3.777, 1.259, -1.78], [3.777, 3.777, -1.78], [1.259, 6.294, -1.78], [1.259, 8.812, -1.78], [1.259, 1.259, -1.78], [1.259, 3.777, -1.78], [3.777, 7.553, -0.89], [3.777, 10.071, -0.89], [3.777, 2.518, -0.89], [3.777, 5.036, -0.89], [1.259, 7.553, -0.89], [1.259, 10.071, -0.89], [1.259, 2.518, -0.89], [1.259, 5.036, -0.89], [0.0, 5.036, 0.0], [0.0, 7.553, 0.0], [0.0, 0.0, 0.0], [0.0, 2.518, 0.0], [2.518, 5.036, 0.0], [2.518, 7.553, 0.0], [2.518, 0.0, 0.0], [2.518, 2.518, 0.0], [0.0, 6.294, 0.89], [0.0, 8.812, 0.89], [0.0, 1.259, 0.89], [5.036, 3.777, 0.89], [2.518, 6.294, 0.89], [2.518, 8.812, 0.89], [2.518, 1.259, 0.89], [2.518, 3.777, 0.89], [1.259, 3.777, 1.78], [1.259, 6.294, 1.78], [1.259, 8.812, 1.78], [1.259, 1.259, 1.78], [3.777, 3.777, 1.78], [3.777, 6.294, 1.78], [3.777, 8.812, 1.78], [3.777, 1.259, 1.78], [1.259, 5.036, 2.67], [1.259, 7.553, 2.67], [1.259, 0.0, 2.67], [1.259, 2.518, 2.67], [3.777, 5.036, 2.67], [3.777, 7.553, 2.67], [3.777, 0.0, 2.67], [3.777, 2.518, 2.67], [2.518, 2.518, 3.561], [2.518, 5.036, 3.561], [2.518, 7.553, 3.561], [2.518, 0.0, 3.561], [5.036, 2.518, 3.561], [5.036, 5.036, 3.561], [5.036, 7.553, 3.561], [0.0, 0.0, 3.561], [2.517, 3.764, 4.451], [5.036, 6.308, 4.452], [-0.002, 1.273, 4.45], [2.517, 1.274, 4.451], [5.038, 3.764, 4.45], [-0.002, 8.797, 4.452], [2.516, 8.796, 4.449], [2.522, 6.308, 4.449], [1.259, 3.763, 5.34], [3.779, 3.764, 5.338], [1.256, 1.272, 5.339], [3.776, 1.268, 5.34], [1.263, 6.309, 5.337], [3.778, 6.311, 5.34], [3.773, 8.8, 5.341], [1.258, 8.799, 5.34], [3.777, 5.038, 6.18], [1.259, 5.037, 6.178], [1.258, 10.071, 6.178], [3.776, 10.07, 6.182], [1.259, 2.518, 6.287], [3.776, 2.516, 6.284], [3.777, 7.554, 6.289], [1.259, 7.554, 6.288], [2.517, 5.034, 7.026], [-0.0, 10.073, 7.027], [2.516, 10.072, 7.027], [5.038, 5.036, 7.028], [5.034, 2.519, 7.212], [2.519, 2.516, 7.211], [2.518, 7.552, 7.214], [5.037, 7.552, 7.212], [-0.003, 1.169, 8.021], [2.518, 1.169, 8.02], [2.519, 6.202, 8.019], [2.522, 3.866, 8.018], [2.517, 8.903, 8.018], [-0.001, 3.869, 8.02], [0.003, 6.205, 8.019], [5.034, 8.902, 8.017], [3.773, 0.807, 8.825], [1.259, 0.811, 8.824], [3.779, 5.844, 8.818], [1.26, 5.845, 8.825], [3.777, 4.23, 8.824], [1.257, 9.267, 8.817], [3.774, 9.259, 8.824], [1.262, 4.226, 8.819], [3.777, 1.227, 9.84], [1.262, 6.272, 9.838], [1.263, 3.799, 9.833], [3.779, 8.832, 9.838], [1.255, 8.837, 9.836], [1.261, 1.243, 9.843], [3.783, 6.263, 9.843], [3.779, 3.806, 9.846], [3.558, 6.69, 12.091], [3.56, 3.27, 12.089], [3.552, 9.948, 12.111], [1.122, 8.312, 12.127], [1.149, 1.599, 12.135], [1.157, 4.964, 12.146], [0.251, 3.281, 13.058], [0.243, 9.995, 13.073], [0.242, 6.634, 13.076], [4.494, 1.604, 14.289], [4.491, 4.958, 14.288], [4.506, 8.312, 14.314], [1.946, 6.64, 14.352], [1.943, 3.278, 14.35], [1.938, 9.992, 14.358], [2.766, 8.315, 15.447], [2.763, 1.602, 15.442], [2.762, 4.958, 15.441], [3.538, 6.633, 16.583], [3.543, 9.997, 16.58], [3.538, 3.28, 16.579], [1.055, 8.316, 16.684], [1.047, 1.601, 16.674], [1.045, 4.958, 16.672], [0.227, 6.636, 17.767], [0.229, 9.995, 17.77], [0.229, 3.279, 17.764], [4.45, 8.316, 18.87], [4.455, 1.603, 18.875], [4.453, 4.955, 18.87], [1.932, 6.635, 18.994], [1.937, 9.996, 18.994], [1.936, 3.278, 18.992], [2.745, 8.316, 20.096], [2.747, 1.602, 20.1], [2.746, 4.956, 20.096], [3.576, 6.636, 21.18], [3.566, 9.993, 21.192], [3.566, 3.279, 21.192], [1.022, 8.319, 21.282], [1.024, 1.602, 21.29], [1.024, 4.953, 21.284], [0.249, 6.636, 22.42], [0.247, 9.994, 22.426], [0.247, 3.279, 22.428]]}}, {"contact_face": "(010)", "contact_strains_percent": [6.9, 6.7], "area_angstrom2": 50.7, "formula": "C176H16B15Pd36", "electron_barrier_eV": 4.71, "hole_barrier_eV": 0.58, "interface_energy_J_per_m2": 1.49, "k_mesh": [6, 4, 1], "largest_force_eV_per_angstrom": 0.219, "relaxation_settled": true, "thickest_mixed_layer_angstrom": 0.0, "contact_atoms": 51, "contact_atoms_over_3.6_angstrom_from_the_semiconductors": 45, "structure_from_the_learned_potential": {"lattice_angstrom": [[5.035, 0.0, 0.0], [0.0, 10.071, 0.0], [1.302, -1.279, 36.797]], "species": ["Pd", "Pd", "Pd", "B", "B", "B", "Pd", "Pd", "Pd", "Pd", "Pd", "Pd", "H", "H", "H", "H", "H", "H", "H", "H", "C", "C", "C", "C", "C", "C", "C", "C", "C", "C", "C", "C", "C", "C", "C", "C", "C", "C", "C", "C", "C", "C", "C", "C", "C", "C", "C", "C", "C", "C", "C", "C", "C", "C", "C", "C", "C", "C", "C", "C", "C", "C", "C", "C", "C", "C", "C", "C", "C", "C", "C", "C", "C", "C", "C", "C", "C", "C", "C", "C", "C", "C", "C", "C", "C", "C", "C", "C", "C", "C", "C", "C", "C", "C", "C", "C", "C", "C", "C", "C", "C", "C", "C", "C", "C", "C", "C", "C", "C", "C", "C", "C", "C", "C", "C", "C", "C", "C", "C", "C", "C", "C", "C", "C", "C", "C", "C", "C", "C", "C", "C", "C", "C", "C", "C", "C", "C", "C", "C", "C", "C", "C", "C", "C", "C", "C", "C", "C", "C", "C", "C", "C", "C", "C", "C", "C", "C", "C", "C", "C", "C", "C", "C", "C", "C", "C", "C", "C", "C", "C", "C", "C", "C", "C", "C", "C", "C", "C", "C", "C", "C", "C", "C", "C", "C", "C", "C", "C", "C", "C", "C", "C", "C", "C", "C", "C", "H", "H", "H", "H", "H", "H", "H", "H", "Pd", "Pd", "Pd", "Pd", "Pd", "Pd", "B", "B", "B", "Pd", "Pd", "Pd", "Pd", "Pd", "Pd", "B", "B", "B", "Pd", "Pd", "Pd", "Pd", "Pd", "Pd", "B", "B", "B", "Pd", "Pd", "Pd", "Pd", "Pd", "Pd", "B", "B", "B", "Pd", "Pd", "Pd"], "cartesian_positions_angstrom": [[3.024, 7.142, -14.06], [3.024, 0.424, -14.063], [3.042, 3.782, -14.021], [1.81, 8.818, -13.201], [1.814, 5.46, -13.188], [1.814, 2.104, -13.189], [0.607, 0.424, -12.684], [0.607, 7.141, -12.684], [0.606, 3.782, -12.678], [3.32, 8.822, -11.905], [3.306, 5.497, -11.876], [3.305, 2.064, -11.876], [3.794, 1.251, -9.843], [3.811, 3.774, -9.837], [1.238, 6.287, -9.835], [3.797, 6.304, -9.84], [3.787, 8.804, -9.834], [1.242, 8.817, -9.832], [1.24, 3.777, -9.834], [1.236, 1.248, -9.839], [4.24, 3.78, -8.822], [0.814, 8.809, -8.826], [0.814, 6.291, -8.825], [0.812, 1.256, -8.829], [4.236, 1.262, -8.824], [4.237, 6.292, -8.82], [0.814, 3.777, -8.825], [4.238, 8.813, -8.815], [3.875, 5.034, -8.015], [1.168, 7.55, -8.018], [3.874, 0.004, -8.019], [3.876, 2.52, -8.021], [1.169, 5.035, -8.014], [1.168, 2.517, -8.021], [1.166, 10.071, -8.02], [3.872, 7.552, -8.018], [2.523, 5.034, -7.206], [2.52, 0.002, -7.208], [2.522, 2.515, -7.209], [2.52, 7.551, -7.207], [5.039, 5.036, -7.027], [0.006, 2.518, -7.029], [0.006, 7.554, -7.028], [5.038, 10.074, -7.026], [2.522, 3.774, -6.28], [2.522, 8.812, -6.283], [2.52, 1.259, -6.28], [2.521, 6.294, -6.283], [5.036, 3.777, -6.178], [5.035, 8.812, -6.178], [0.005, 1.261, -6.174], [0.005, 6.295, -6.177], [1.281, 6.294, -5.341], [1.274, 8.812, -5.342], [3.764, 8.813, -5.34], [3.764, 3.779, -5.338], [1.275, 3.776, -5.34], [3.765, 1.26, -5.338], [3.764, 6.297, -5.341], [1.278, 1.258, -5.337], [1.271, 5.036, -4.451], [3.764, 7.555, -4.45], [3.765, 2.52, -4.449], [1.272, 7.552, -4.452], [3.763, 5.039, -4.451], [1.271, 10.07, -4.449], [3.765, 10.071, -4.45], [1.272, 2.518, -4.45], [2.518, 7.553, -3.561], [2.518, 0.0, -3.561], [2.518, 2.518, -3.561], [2.518, 5.036, -3.561], [0.0, 7.553, -3.561], [0.0, 0.0, -3.561], [0.0, 2.518, -3.561], [5.036, 5.036, -3.561], [2.518, 8.812, -2.67], [2.518, 1.259, -2.67], [2.518, 3.777, -2.67], [2.518, 6.294, -2.67], [0.0, 8.812, -2.67], [0.0, 1.259, -2.67], [5.036, 3.777, -2.67], [5.036, 6.294, -2.67], [3.777, 6.294, -1.78], [3.777, 8.812, -1.78], [3.777, 1.259, -1.78], [3.777, 3.777, -1.78], [1.259, 6.294, -1.78], [1.259, 8.812, -1.78], [1.259, 1.259, -1.78], [1.259, 3.777, -1.78], [3.777, 7.553, -0.89], [3.777, 10.071, -0.89], [3.777, 2.518, -0.89], [3.777, 5.036, -0.89], [1.259, 7.553, -0.89], [1.259, 10.071, -0.89], [1.259, 2.518, -0.89], [1.259, 5.036, -0.89], [0.0, 5.036, 0.0], [0.0, 7.553, 0.0], [0.0, 0.0, 0.0], [0.0, 2.518, 0.0], [2.518, 5.036, 0.0], [2.518, 7.553, 0.0], [2.518, 0.0, 0.0], [2.518, 2.518, 0.0], [0.0, 6.294, 0.89], [0.0, 8.812, 0.89], [0.0, 1.259, 0.89], [5.036, 3.777, 0.89], [2.518, 6.294, 0.89], [2.518, 8.812, 0.89], [2.518, 1.259, 0.89], [2.518, 3.777, 0.89], [1.259, 3.777, 1.78], [1.259, 6.294, 1.78], [1.259, 8.812, 1.78], [1.259, 1.259, 1.78], [3.777, 3.777, 1.78], [3.777, 6.294, 1.78], [3.777, 8.812, 1.78], [3.777, 1.259, 1.78], [1.259, 5.036, 2.67], [1.259, 7.553, 2.67], [1.259, 0.0, 2.67], [1.259, 2.518, 2.67], [3.777, 5.036, 2.67], [3.777, 7.553, 2.67], [3.777, 0.0, 2.67], [3.777, 2.518, 2.67], [2.518, 2.518, 3.561], [2.518, 5.036, 3.561], [2.518, 7.553, 3.561], [2.518, 0.0, 3.561], [5.036, 2.518, 3.561], [5.036, 5.036, 3.561], [5.036, 7.553, 3.561], [0.0, 0.0, 3.561], [2.515, 3.776, 4.442], [2.517, 1.26, 4.442], [2.514, 8.811, 4.441], [2.514, 6.294, 4.442], [5.032, 3.776, 4.453], [5.031, 1.258, 4.454], [5.032, 6.296, 4.453], [5.032, 8.811, 4.452], [1.271, 1.259, 5.334], [3.759, 8.816, 5.338], [3.758, 6.295, 5.336], [1.27, 6.294, 5.335], [3.759, 3.778, 5.336], [3.758, 1.256, 5.337], [1.27, 3.776, 5.333], [1.27, 8.814, 5.337], [1.268, 2.518, 6.223], [1.273, 7.552, 6.226], [3.755, 10.072, 6.234], [3.758, 2.517, 6.222], [3.754, 5.036, 6.226], [1.269, 0.001, 6.228], [1.267, 5.034, 6.226], [3.756, 7.554, 6.226], [5.033, 7.556, 7.063], [5.032, 0.006, 7.067], [-0.005, 2.52, 7.06], [5.029, 5.04, 7.063], [2.513, 7.554, 7.175], [2.509, 0.008, 7.174], [2.512, 2.522, 7.162], [2.511, 5.037, 7.168], [5.028, 8.815, 7.914], [5.029, 3.78, 7.908], [5.023, 6.298, 7.915], [5.034, 1.265, 7.916], [2.513, 8.817, 8.096], [2.509, 3.777, 8.093], [2.509, 6.293, 8.097], [2.516, 1.27, 8.097], [1.16, 8.814, 8.905], [1.156, 3.784, 8.901], [3.865, 8.82, 8.906], [3.861, 6.299, 8.906], [1.155, 6.299, 8.905], [3.869, 1.269, 8.904], [3.864, 3.78, 8.899], [1.162, 1.266, 8.906], [0.79, 7.557, 9.706], [0.795, 5.04, 9.709], [0.798, 0.005, 9.706], [0.802, 2.526, 9.708], [4.215, 7.559, 9.714], [4.225, 2.525, 9.717], [4.221, 10.08, 9.713], [4.219, 5.039, 9.711], [1.246, 7.56, 10.722], [1.239, -0.006, 10.725], [3.796, 2.525, 10.726], [1.233, 5.052, 10.729], [1.229, 2.526, 10.722], [3.793, 0.001, 10.722], [3.794, 5.044, 10.72], [3.792, 7.562, 10.723], [1.737, 0.781, 12.753], [1.738, 4.238, 12.753], [1.728, 7.549, 12.782], [4.448, 2.509, 13.557], [4.45, 9.223, 13.569], [4.45, 5.869, 13.568], [3.236, 0.832, 14.059], [3.237, 4.188, 14.059], [3.243, 7.545, 14.072], [2.011, 2.508, 14.894], [2.033, 5.87, 14.942], [2.033, 9.219, 14.944], [4.446, 0.831, 15.855], [4.446, 4.184, 15.854], [4.451, 7.543, 15.866], [0.63, 9.226, 16.476], [0.628, 2.508, 16.459], [0.63, 5.862, 16.475], [1.821, 0.84, 17.206], [1.821, 4.176, 17.205], [1.819, 7.543, 17.219], [4.387, 9.227, 18.17], [4.388, 2.507, 18.164], [4.387, 5.857, 18.17], [3.177, 0.834, 18.828], [3.177, 4.181, 18.828], [3.178, 7.542, 18.828], [1.979, 9.226, 19.509], [1.978, 2.506, 19.514], [1.979, 5.857, 19.509], [4.515, 0.835, 20.469], [4.515, 4.172, 20.47], [4.515, 7.538, 20.458], [0.67, 9.222, 21.181], [0.675, 2.505, 21.199], [0.671, 5.858, 21.182], [1.887, 0.827, 21.825], [1.887, 4.183, 21.826], [1.881, 7.541, 21.817]]}, "structure_relaxed_in_r2scan": {"lattice_angstrom": [[5.035, 0.0, 0.0], [0.0, 10.071, 0.0], [1.362, -1.275, 36.786]], "species": ["Pd", "Pd", "Pd", "B", "B", "B", "Pd", "Pd", "Pd", "Pd", "Pd", "Pd", "H", "H", "H", "H", "H", "H", "H", "H", "C", "C", "C", "C", "C", "C", "C", "C", "C", "C", "C", "C", "C", "C", "C", "C", "C", "C", "C", "C", "C", "C", "C", "C", "C", "C", "C", "C", "C", "C", "C", "C", "C", "C", "C", "C", "C", "C", "C", "C", "C", "C", "C", "C", "C", "C", "C", "C", "C", "C", "C", "C", "C", "C", "C", "C", "C", "C", "C", "C", "C", "C", "C", "C", "C", "C", "C", "C", "C", "C", "C", "C", "C", "C", "C", "C", "C", "C", "C", "C", "C", "C", "C", "C", "C", "C", "C", "C", "C", "C", "C", "C", "C", "C", "C", "C", "C", "C", "C", "C", "C", "C", "C", "C", "C", "C", "C", "C", "C", "C", "C", "C", "C", "C", "C", "C", "C", "C", "C", "C", "C", "C", "C", "C", "C", "C", "C", "C", "C", "C", "C", "C", "C", "C", "C", "C", "C", "C", "C", "C", "C", "C", "C", "C", "C", "C", "C", "C", "C", "C", "C", "C", "C", "C", "C", "C", "C", "C", "C", "C", "C", "C", "C", "C", "C", "C", "C", "C", "C", "C", "C", "C", "C", "C", "C", "C", "H", "H", "H", "H", "H", "H", "H", "H", "Pd", "Pd", "Pd", "Pd", "Pd", "Pd", "B", "B", "B", "Pd", "Pd", "Pd", "Pd", "Pd", "Pd", "B", "B", "B", "Pd", "Pd", "Pd", "Pd", "Pd", "Pd", "B", "B", "B", "Pd", "Pd", "Pd", "Pd", "Pd", "Pd", "B", "B", "B", "Pd", "Pd", "Pd"], "cartesian_positions_angstrom": [[2.99, 7.134, -14.029], [2.991, 0.424, -14.029], [2.997, 3.779, -14.009], [1.804, 8.814, -13.189], [1.806, 5.456, -13.174], [1.806, 2.101, -13.174], [0.562, 0.421, -12.72], [0.562, 7.137, -12.72], [0.561, 3.779, -12.713], [3.337, 8.815, -11.887], [3.336, 5.472, -11.869], [3.336, 2.085, -11.868], [3.794, 1.251, -9.844], [3.801, 3.776, -9.847], [1.23, 6.296, -9.848], [3.793, 6.305, -9.851], [3.781, 8.811, -9.84], [1.23, 8.814, -9.846], [1.229, 3.778, -9.849], [1.234, 1.259, -9.847], [4.228, 3.775, -8.829], [0.811, 8.814, -8.834], [0.812, 6.295, -8.835], [0.814, 1.261, -8.834], [4.231, 1.262, -8.824], [4.228, 6.294, -8.83], [0.81, 3.778, -8.836], [4.23, 8.813, -8.823], [3.866, 5.035, -8.026], [1.168, 7.554, -8.025], [3.863, 0.001, -8.024], [3.864, 2.519, -8.023], [1.168, 5.036, -8.025], [1.168, 2.52, -8.025], [1.168, 10.072, -8.026], [3.865, 7.553, -8.025], [2.517, 5.035, -7.215], [2.515, 0.003, -7.216], [2.515, 2.517, -7.216], [2.517, 7.554, -7.215], [5.036, 5.035, -7.033], [0.001, 2.519, -7.033], [0.001, 7.553, -7.033], [5.036, 10.072, -7.034], [2.516, 3.775, -6.288], [2.517, 8.815, -6.29], [2.518, 1.26, -6.289], [2.518, 6.295, -6.29], [5.035, 3.778, -6.181], [5.034, 8.812, -6.182], [-0.001, 1.259, -6.182], [-0.001, 6.294, -6.183], [1.272, 6.294, -5.344], [1.271, 8.813, -5.342], [3.762, 8.812, -5.343], [3.762, 3.777, -5.343], [1.271, 3.775, -5.342], [3.762, 1.26, -5.34], [3.762, 6.295, -5.342], [1.272, 1.26, -5.343], [1.272, 5.035, -4.453], [3.763, 7.554, -4.452], [3.764, 2.52, -4.45], [1.272, 7.552, -4.452], [3.763, 5.036, -4.452], [1.272, 10.072, -4.451], [3.764, 10.071, -4.451], [1.272, 2.517, -4.45], [2.518, 7.553, -3.561], [2.518, 0.0, -3.561], [2.518, 2.518, -3.561], [2.518, 5.036, -3.561], [0.0, 7.553, -3.561], [0.0, 0.0, -3.561], [0.0, 2.518, -3.561], [5.036, 5.036, -3.561], [2.518, 8.812, -2.67], [2.518, 1.259, -2.67], [2.518, 3.777, -2.67], [2.518, 6.294, -2.67], [0.0, 8.812, -2.67], [0.0, 1.259, -2.67], [5.036, 3.777, -2.67], [5.036, 6.294, -2.67], [3.777, 6.294, -1.78], [3.777, 8.812, -1.78], [3.777, 1.259, -1.78], [3.777, 3.777, -1.78], [1.259, 6.294, -1.78], [1.259, 8.812, -1.78], [1.259, 1.259, -1.78], [1.259, 3.777, -1.78], [3.777, 7.553, -0.89], [3.777, 10.071, -0.89], [3.777, 2.518, -0.89], [3.777, 5.036, -0.89], [1.259, 7.553, -0.89], [1.259, 10.071, -0.89], [1.259, 2.518, -0.89], [1.259, 5.036, -0.89], [0.0, 5.036, 0.0], [0.0, 7.553, 0.0], [0.0, 0.0, 0.0], [0.0, 2.518, 0.0], [2.518, 5.036, 0.0], [2.518, 7.553, 0.0], [2.518, 0.0, 0.0], [2.518, 2.518, 0.0], [0.0, 6.294, 0.89], [0.0, 8.812, 0.89], [0.0, 1.259, 0.89], [5.036, 3.777, 0.89], [2.518, 6.294, 0.89], [2.518, 8.812, 0.89], [2.518, 1.259, 0.89], [2.518, 3.777, 0.89], [1.259, 3.777, 1.78], [1.259, 6.294, 1.78], [1.259, 8.812, 1.78], [1.259, 1.259, 1.78], [3.777, 3.777, 1.78], [3.777, 6.294, 1.78], [3.777, 8.812, 1.78], [3.777, 1.259, 1.78], [1.259, 5.036, 2.67], [1.259, 7.553, 2.67], [1.259, 0.0, 2.67], [1.259, 2.518, 2.67], [3.777, 5.036, 2.67], [3.777, 7.553, 2.67], [3.777, 0.0, 2.67], [3.777, 2.518, 2.67], [2.518, 2.518, 3.561], [2.518, 5.036, 3.561], [2.518, 7.553, 3.561], [2.518, 0.0, 3.561], [5.036, 2.518, 3.561], [5.036, 5.036, 3.561], [5.036, 7.553, 3.561], [0.0, 0.0, 3.561], [2.517, 3.776, 4.444], [2.518, 1.26, 4.444], [2.516, 8.812, 4.446], [2.516, 6.294, 4.446], [5.035, 3.776, 4.461], [5.034, 1.259, 4.461], [5.035, 6.295, 4.461], [5.035, 8.812, 4.461], [1.276, 1.258, 5.343], [3.759, 8.81, 5.347], [3.758, 6.296, 5.346], [1.275, 6.295, 5.346], [3.758, 3.779, 5.346], [3.758, 1.257, 5.344], [1.276, 3.778, 5.344], [1.274, 8.81, 5.347], [1.273, 2.518, 6.232], [1.272, 7.552, 6.238], [3.76, 10.07, 6.236], [3.76, 2.517, 6.232], [3.76, 5.037, 6.236], [1.274, 0.0, 6.235], [1.273, 5.036, 6.236], [3.759, 7.552, 6.238], [5.034, 7.553, 7.07], [5.035, -0.002, 7.07], [-0.001, 2.519, 7.069], [5.034, 5.036, 7.071], [2.515, 7.554, 7.182], [2.516, 0.004, 7.183], [2.516, 2.516, 7.179], [2.516, 5.031, 7.183], [5.031, 8.811, 7.921], [5.033, 3.778, 7.922], [5.031, 6.295, 7.922], [5.033, 1.258, 7.922], [2.517, 8.814, 8.106], [2.516, 3.772, 8.111], [2.516, 6.293, 8.107], [2.516, 1.262, 8.113], [1.167, 8.814, 8.914], [1.165, 3.776, 8.918], [3.866, 8.809, 8.916], [3.866, 6.297, 8.92], [1.166, 6.294, 8.919], [3.868, 1.255, 8.919], [3.866, 3.779, 8.918], [1.165, 1.256, 8.92], [0.802, 7.556, 9.716], [0.806, 5.034, 9.723], [0.804, -0.001, 9.725], [0.806, 2.516, 9.723], [4.22, 7.554, 9.734], [4.223, 2.517, 9.724], [4.222, 10.066, 9.728], [4.224, 5.038, 9.727], [1.25, 7.556, 10.734], [1.242, -0.01, 10.744], [3.804, 2.516, 10.737], [1.243, 5.046, 10.743], [1.236, 2.517, 10.741], [3.802, -0.004, 10.741], [3.805, 5.038, 10.74], [3.802, 7.554, 10.746], [1.684, 0.809, 12.761], [1.684, 4.198, 12.76], [1.682, 7.54, 12.779], [4.458, 2.504, 13.606], [4.456, 9.217, 13.613], [4.456, 5.862, 13.613], [3.213, 0.827, 14.067], [3.212, 4.181, 14.066], [3.214, 7.539, 14.081], [2.02, 2.504, 14.902], [2.027, 5.859, 14.922], [2.027, 9.22, 14.923], [4.471, 0.825, 15.848], [4.471, 4.182, 15.848], [4.473, 7.539, 15.856], [0.648, 9.22, 16.489], [0.646, 2.504, 16.477], [0.648, 5.858, 16.489], [1.842, 0.831, 17.209], [1.843, 4.176, 17.209], [1.844, 7.539, 17.212], [4.38, 9.22, 18.16], [4.379, 2.504, 18.154], [4.38, 5.858, 18.16], [3.188, 0.828, 18.84], [3.188, 4.179, 18.84], [3.188, 7.539, 18.84], [1.994, 9.22, 19.518], [1.996, 2.504, 19.524], [1.994, 5.858, 19.518], [4.534, 0.831, 20.47], [4.534, 4.176, 20.47], [4.533, 7.539, 20.466], [0.694, 9.22, 21.19], [0.696, 2.504, 21.201], [0.694, 5.858, 21.19], [1.905, 0.825, 21.831], [1.905, 4.182, 21.832], [1.904, 7.539, 21.824]]}}], "notes_on_the_results": {"notes": ["at hole barriers under 0.59 eV the Fermi level is inside r²SCAN's own valence band, whose holes may hold the barrier up", "the search could add or remove atoms at the chemical potentials given, as if from a reservoir, and the interface energy includes what that gained; had the two crystals been their only source, with pure elements left over, the same cells would give 1.68 J/m², or less if those elements reacted in turn"]}, "run_times": ["structure search with the learned potential PET-MAD, 3 runs (113 to 244 atoms): 1,005 to 1,918 s each on 16 vCPUs (AMD EPYC, Intel Xeon).", "r²SCAN relaxation in our DFT code, 3 runs (113 to 244 atoms): 276 to 816 s each on 16 vCPUs (AMD EPYC).", "r²SCAN single point in our DFT code, 3 runs (113 to 244 atoms): 264 to 1,642 s each on 16 vCPUs (AMD EPYC, Intel Xeon)."]}